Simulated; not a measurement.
{"property": "core-level binding energies and their shifts (XPS)", "surface": "amorphous HfO₂ with 6.7 OH per nm²", "species": "Hf(NEtMe)4 (tetrakis(ethylmethylamido)hafnium), after a reaction on the surface. It has become C12H33HfN4 (with H from the slab, bonded to the surface's O). Within the slab 1 O–H bond opened.", "structure_from": "r²SCAN+rVV10 in our DFT code relaxed it, after a search with a learned potential. That search was for the whole adsorbate and met this product on the way, so other products may lie lower, and the barrier to it wasn't calculated. In that functional it lies at -2.49 eV from the clean slab and the free adsorbate.", "series": ["Core levels of the products of the adsorption of compounds of Hf on amorphous HfO₂ with 6.7 OH per nm², changing the ligands", "Core levels of the products of the adsorption of Hf(NEtMe)4 on hydroxylated amorphous oxides, changing the oxide"], "slab": "The slab was cut from a glass that the learned potential PET-MAD-S 1.6 quenched from the melt, and that r²SCAN+rVV10 relaxed to zero stress. Its lower part is held, and carries three split water molecules. That potential placed the water, and annealed the slab, and r²SCAN+rVV10 then chose among several forms. The cell holds 2 copies of that patch, and the counts and areas in its description are for one. Here its cell has 126 O, 57 Hf, 60 H, 12 C and 4 N in all, on 2.39 nm², which makes 0.42 of the added species per nm². This is one patch of 1.2 nm² of one glass, whose sites differ from each other and from other patches'.", "definition": "A binding energy is the energy that takes one electron out of that atom's core shell, with the other electrons relaxed and the nuclei held, as in the main line of an X-ray photoelectron spectrum (XPS). It counts from the clean face's vacuum level, with the substrate's own lines held where they are on the clean face, as spectra are aligned in practice. A measured spectrum counts from the sample's Fermi level, and so lies several eV lower, so it's the distances between the lines here, the substrate's included, that compare with one. A shift is this line less the other, so that a positive one is a higher binding energy. Its initial-state part is the change in the depth of the shell's Kohn–Sham level without a hole, and its final-state part is the rest, which is negative where the hole is better screened. Satellites, multiplets and vibrations are left out.", "method": "Plane-wave PAW DFT in VASP 6.6.1, in r²SCAN, HSE06 and PBEsol, all on that one structure, with a cutoff of 450 eV, real-space projectors, Gaussian smearing of 0.05 eV, the Γ point, and the Coulomb kernel cut off across the vacuum. The PAW files are O, Hf_sv_GW, H, C and N_GW. Each energy is the difference of two self-consistent total energies, with and without the hole (ΔSCF). The hole is spherical and has no spin, and the rest of the core is frozen. The runs have no spin. The electron leaves the slab. Our own classical correction turns the thin slab, with a hole in every cell, into a thick solid with one hole. It treats the hole as a charge in a layered dielectric (after Komsa and Pasquarello, Phys. Rev. Lett. 110, 095505, 2013), whose permittivity is the slab's own answer to a field in r²SCAN. With a hole the bands' fillings are held, with few or no empty bands, so VASP's warnings of too few bands and of their order are expected. The energy is minimised until a step gains under 3 meV, or for at most 16 steps (twice, if those still gain over 30), in PBEsol from the ground state's orbitals, and then in each other functional from the last one's. That aims at the state which grows out of the ground state, though where the hole pulls an empty level down, electrons can drift into it. Charges are Bader's, from critic2, and count the hole's own. They're only a rough guide to a shift, since a hole makes its atom's basin swell, and the border between two atoms of one element moves easily. So a species' gain of Bader electrons overstates what the hole draws from the slab, most of all where its atom is bonded to the surface. A bond here is a distance within about 0.4 Å of the sum of two covalent radii.", "scale": "The calculation gives only differences, so each functional is made to match one measured line of each element, which no shift depends on: Hf 4f7/2 at 14.2 eV from the Fermi level in hafnium (as given by the X-Ray Data Booklet), with HSE06 made to match r²SCAN on HfCl4 gas instead; N 1s at 405.52 eV in NH3 gas (as given by Jana and Herbert, 2023); C 1s at 290.84 eV in CH4 gas (as given by Wang and Chong, 2025); O 1s at 539.9 eV in H2O gas (as given by Ozaki et al., 2016). ", "known_errors": "Our lab check was on OH, water and small molecules on oxides, half of them on TiO₂. r²SCAN missed 14 measured shifts between two lines of one element in one sample by 0.30 eV on average, or 11% of their mean size (HSE06 by 0.31 eV and PBEsol by 0.29 eV), and by 1.1 at most, and had the right sign in 14 of the 14 of 0.2 eV or more. It missed 4 distances between lines of unlike elements by 0.34 eV on average, or 0.16% (HSE06 by 0.26 eV and PBEsol by 0.53 eV), and by 0.5 at most. That met our own marks. It had no case like this one, with such a species on this sort of substrate, so these values' errors may be larger. A transition metal's own line in a compound is less sure: r²SCAN missed 6 measured shifts of Ti, Cr, Fe and Co between gases by 0.45 eV on average, or 18% (HSE06 by 0.30 eV). The scale of Hf is set in a metallic crystal, and carries over to other materials less well. On such scales r²SCAN's binding energies of gases were off from measurements by -0.1 to +0.1 eV for Sn, -1.2 to -0.3 eV for Ti, -1.1 to -0.3 eV for Cr, +0.3 to +0.4 eV for Fe and +0.2 to +0.9 eV for Co (at most 0.3%), and no other element was tested. A distance between such a line and another element's has that error too, and shifts between like compounds should be surer. On the molecules by which we chose the PAW files, r²SCAN's shifts differed on average from those of all-electron PySCF, whose whole core relaxes, by 0.04 eV for Hf (2%; 3 molecules; 0.25 eV in the final-state part alone), 0.04 eV for N (1%; 8 molecules; 0.02 eV in the final-state part alone), 0.05 eV for C (1%; 10 molecules; 0.03 eV in the final-state part alone) and 0.03 eV for O (2%; 8 molecules; 0.05 eV in the final-state part alone). In tests on a few insulators and semiconductors, a line moved by 0.03 eV on average and 0.16 at most with the holes twice as far apart, at the same coverage (21 holes, in PBEsol); by 0.03 eV on average and 0.10 at most with a thicker slab (9 holes, in PBEsol); by 0.01 eV on average and 0.08 at most with a finer k-mesh (15 holes, in PBEsol); by 0.03 eV on average and 0.13 at most with a cutoff of 600 eV and exact projectors (9 holes, in r²SCAN). Between our thin slabs of one compound, the distance of the substrate's own lines from each other varies by up to about 0.4 eV (0.7 in SrTiO₃). No shift of a surface species from a free molecule was checked against measurements, and such a one also has the error of the face's vacuum level. The lines are for this coverage, and include the field of the species in the other cells. In three PBEsol tests outside metals, a quarter of the coverage moved a line by 0.14 to 0.37 eV, or 14 to 27% of the species' change to the vacuum level. A line also depends on its structure: bonds 0.02 Å shorter moved one molecule's Hf 4f by 0.22 eV.", "substrate": {"about": "Its own lines are of a hole on one atom near the clean slab's middle, which is only 6 Å under its outermost atoms, moved by their initial-state shifts to the mean of that element's atoms there.", "binding_energy_eV": {"Hf 4f7/2": {"r²SCAN": 20.53, "HSE06": 20.5, "PBEsol": 20.19}, "O 1s": {"r²SCAN": 534.35, "HSE06": 534.35, "PBEsol": 534.51}}, "standard_deviation_of_those_atoms'_levels_in_r²SCAN_eV": {"Hf": 0.2, "O": 0.3}, "electronic_permittivity_in_the_slab's_middle_in_r²SCAN": 4.4, "change_of_the_vacuum_level_from_the_clean_face's_in_r²SCAN_eV": 0.12}, "lines": [{"line": "Hf 4f7/2", "atom": "Hf1", "which_is": "Hf in C12H33HfN4, bonded to 4 N, and to 2 O of the surface", "atoms_like_it_with_itself": 1, "bond_lengths_ang": {"N": [2.07, 2.08, 2.09, 2.59], "surface O": [2.14, 2.29]}, "height_over_the_clean_face's_outermost_heavy_atom_ang": 1.2, "binding_energy_eV": {"r²SCAN": 19.71, "HSE06": 19.72, "PBEsol": 19.37}, "shifts": [{"from": "the substrate's own line", "eV": {"r²SCAN": -0.82, "HSE06": -0.78, "PBEsol": -0.82}, "initial-state_part_in_r²SCAN_eV": -0.87, "final-state_part_in_r²SCAN_eV": 0.05}, {"from": "free Hf(NEtMe)4's Hf bonded to 4 N", "eV": {"r²SCAN": -0.43, "HSE06": -0.41, "PBEsol": -0.49}, "initial-state_part_in_r²SCAN_eV": 0.31, "final-state_part_in_r²SCAN_eV": -0.74}], "in_r²SCAN": {"bader_charge_without_and_with_the_hole_e": [2.47, 2.49], "species'_gain_of_bader_electrons_with_the_hole": 0.2, "correction_for_the_hole's_images_already_included_eV": 1.87}}, {"line": "N 1s", "atom": "N2", "which_is": "N in C12H33HfN4, bonded to H, 2 C and Hf", "atoms_like_it_with_itself": 1, "bond_lengths_ang": {"H": [1.02], "C": [1.47, 1.48], "Hf": [2.59]}, "height_over_the_clean_face's_outermost_heavy_atom_ang": 0.4, "binding_energy_eV": {"r²SCAN": 404.01, "HSE06": 404.07, "PBEsol": 404.01}, "shifts": [{"from": "free Hf(NEtMe)4's N bonded to 2 C and Hf", "eV": {"r²SCAN": 1.26, "HSE06": 1.26, "PBEsol": 1.08}, "initial-state_part_in_r²SCAN_eV": 1.46, "final-state_part_in_r²SCAN_eV": -0.2}], "in_r²SCAN": {"bader_charge_without_and_with_the_hole_e": [-1.17, -1.19], "species'_gain_of_bader_electrons_with_the_hole": 0.07, "correction_for_the_hole's_images_already_included_eV": 1.79}}, {"line": "C 1s", "atom": "C3", "which_is": "C in C12H33HfN4, bonded to 3 H and N", "atoms_like_it_with_itself": 4, "bond_lengths_ang": {"H": [1.09, 1.1, 1.1], "N": [1.44]}, "height_over_the_clean_face's_outermost_heavy_atom_ang": 1.2, "binding_energy_eV": {"r²SCAN": 289.6, "HSE06": 289.63, "PBEsol": 289.56}, "shifts": [{"from": "free Hf(NEtMe)4's C bonded to 3 H and N (the mean of 4 such atoms, at 290.79 eV in r²SCAN, which lie from 290.73 to 290.92)", "eV": {"r²SCAN": -1.19, "HSE06": -1.19, "PBEsol": -1.2}, "initial-state_part_in_r²SCAN_eV": -0.34, "final-state_part_in_r²SCAN_eV": -0.85}], "in_r²SCAN": {"bader_charge_without_and_with_the_hole_e": [0.39, -0.77], "species'_gain_of_bader_electrons_with_the_hole": 0.09, "range_of_the_like_atoms'_initial-state_shifts_from_this_one_eV": [-0.18, 0.29], "correction_for_the_hole's_images_already_included_eV": 1.85}}, {"line": "N 1s", "atom": "N4", "which_is": "N in C12H33HfN4, bonded to 2 C and Hf", "atoms_like_it_with_itself": 3, "bond_lengths_ang": {"C": [1.44, 1.46], "Hf": [2.08]}, "height_over_the_clean_face's_outermost_heavy_atom_ang": 2.0, "binding_energy_eV": {"r²SCAN": 401.56, "HSE06": 401.58, "PBEsol": 401.73}, "shifts": [{"from": "free Hf(NEtMe)4's N bonded to 2 C and Hf", "eV": {"r²SCAN": -1.2, "HSE06": -1.23, "PBEsol": -1.2}, "initial-state_part_in_r²SCAN_eV": -0.51, "final-state_part_in_r²SCAN_eV": -0.69}], "in_r²SCAN": {"bader_charge_without_and_with_the_hole_e": [-1.29, -1.2], "species'_gain_of_bader_electrons_with_the_hole": 0.1, "range_of_the_like_atoms'_initial-state_shifts_from_this_one_eV": [-0.01, 0.18], "correction_for_the_hole's_images_already_included_eV": 1.9}}, {"line": "C 1s", "atom": "C5", "which_is": "C in C12H33HfN4, bonded to 2 H, N and C", "atoms_like_it_with_itself": 3, "bond_lengths_ang": {"H": [1.1, 1.11], "N": [1.45], "C": [1.52]}, "height_over_the_clean_face's_outermost_heavy_atom_ang": 2.4, "binding_energy_eV": {"r²SCAN": 289.92, "HSE06": 289.95, "PBEsol": 289.93}, "shifts": [{"from": "free Hf(NEtMe)4's C bonded to 2 H, N and C", "eV": {"r²SCAN": -0.9, "HSE06": -0.9, "PBEsol": -0.9}, "initial-state_part_in_r²SCAN_eV": -0.16, "final-state_part_in_r²SCAN_eV": -0.74}], "in_r²SCAN": {"bader_charge_without_and_with_the_hole_e": [0.47, -0.71], "species'_gain_of_bader_electrons_with_the_hole": 0.07, "range_of_the_like_atoms'_initial-state_shifts_from_this_one_eV": [-0.2, 0.05], "correction_for_the_hole's_images_already_included_eV": 1.91}}, {"line": "C 1s", "atom": "C6", "which_is": "C in C12H33HfN4, bonded to 2 H, N and C", "atoms_like_it_with_itself": 1, "bond_lengths_ang": {"H": [1.09, 1.1], "N": [1.48], "C": [1.51]}, "height_over_the_clean_face's_outermost_heavy_atom_ang": 1.2, "binding_energy_eV": {"r²SCAN": 290.41, "HSE06": 290.46, "PBEsol": 290.38}, "shifts": [{"from": "free Hf(NEtMe)4's C bonded to 2 H, N and C", "eV": {"r²SCAN": -0.41, "HSE06": -0.4, "PBEsol": -0.46}, "initial-state_part_in_r²SCAN_eV": 0.26, "final-state_part_in_r²SCAN_eV": -0.67}], "in_r²SCAN": {"bader_charge_without_and_with_the_hole_e": [0.4, -0.76], "species'_gain_of_bader_electrons_with_the_hole": 0.06, "correction_for_the_hole's_images_already_included_eV": 1.84}}, {"line": "C 1s", "atom": "C7", "which_is": "C in C12H33HfN4, bonded to 3 H and C", "atoms_like_it_with_itself": 4, "bond_lengths_ang": {"H": [1.09, 1.09, 1.09], "C": [1.53]}, "height_over_the_clean_face's_outermost_heavy_atom_ang": 3.5, "binding_energy_eV": {"r²SCAN": 289.36, "HSE06": 289.37, "PBEsol": 289.37}, "shifts": [{"from": "free Hf(NEtMe)4's C bonded to 3 H and C", "eV": {"r²SCAN": -0.75, "HSE06": -0.75, "PBEsol": -0.74}, "initial-state_part_in_r²SCAN_eV": -0.11, "final-state_part_in_r²SCAN_eV": -0.64}], "in_r²SCAN": {"bader_charge_without_and_with_the_hole_e": [0.01, -1.12], "species'_gain_of_bader_electrons_with_the_hole": 0.07, "range_of_the_like_atoms'_initial-state_shifts_from_this_one_eV": [-0.21, 0.23], "correction_for_the_hole's_images_already_included_eV": 2.0}}, {"line": "O 1s", "atom": "O8", "which_is": "surface O bonded to 2 Hf, and to Hf of the species", "atoms_like_it_with_itself": 1, "bond_lengths_ang": {"Hf": [2.05, 2.17], "species Hf": [2.14]}, "height_over_the_clean_face's_outermost_heavy_atom_ang": -0.8, "binding_energy_eV": {"r²SCAN": 534.45, "HSE06": 534.44, "PBEsol": 534.57}, "shifts": [{"from": "the substrate's own line", "eV": {"r²SCAN": 0.1, "HSE06": 0.09, "PBEsol": 0.05}, "initial-state_part_in_r²SCAN_eV": 0.02, "final-state_part_in_r²SCAN_eV": 0.08}], "in_r²SCAN": {"bader_charge_without_and_with_the_hole_e": [-1.33, -0.8], "correction_for_the_hole's_images_already_included_eV": 1.68}}, {"line": "O 1s", "atom": "O9", "which_is": "surface O bonded to H and Hf, and to Hf of the species", "atoms_like_it_with_itself": 1, "bond_lengths_ang": {"H": [0.96], "Hf": [2.1], "species Hf": [2.29]}, "height_over_the_clean_face's_outermost_heavy_atom_ang": 0.1, "binding_energy_eV": {"r²SCAN": 536.08, "HSE06": 536.07, "PBEsol": 536.07}, "shifts": [{"from": "the substrate's own line", "eV": {"r²SCAN": 1.73, "HSE06": 1.72, "PBEsol": 1.56}, "initial-state_part_in_r²SCAN_eV": 0.7, "final-state_part_in_r²SCAN_eV": 1.03}], "in_r²SCAN": {"bader_charge_without_and_with_the_hole_e": [-1.3, -0.86], "correction_for_the_hole's_images_already_included_eV": 1.76}}], "agreement_of_the_functionals": {"shifts_whose_sign_they_agree_on": 9, "shifts_whose_sign_they_disagree_on": 0, "other_shifts_within_0.1_eV_of_zero_in_one_or_more": 1, "their_mean_span": "0.06 eV, or 7% of the shifts' mean size"}, "clean_face's_top_atoms'_binding_energies_in_r²SCAN_eV": ["O bonded to H and 2 Hf, 2.6 Å deep: 535.39", "O bonded to H and 2 Hf, 1.3 Å deep: 536.52", "Hf bonded to 6 O, 3.3 Å deep: 20.79", "O bonded to H and Hf, 1.5 Å deep: 535.20", "Hf bonded to 7 O, 3.3 Å deep: 20.74", "O bonded to 3 Hf, 3.4 Å deep: 534.43", "O bonded to 4 Hf, 3.5 Å deep: 533.94", "O bonded to 4 Hf, 3.2 Å deep: 534.44"], "structure": {"about": "In Å, with z along the outward normal. The atoms with lines are numbered, and the rest of the species and the slab's nearest atoms follow.", "cell_ang": [[15.247, 0.0, 0.0], [-0.319, 15.674, 0.0], [0.0, 0.0, 28.0]], "atoms": ["Hf1 0.00 0.00 0.00", "N2 1.50 -1.92 -0.87", "C3 -2.23 -2.24 0.00", "N4 -1.22 -1.52 0.73", "C5 -1.17 2.83 1.18", "C6 2.29 -2.82 -0.01", "C7 3.70 -0.34 2.31", "O8 -0.48 -0.12 -2.08", "O9 1.31 1.47 -1.18", "H 0.67 -2.45 -1.17", "C -2.44 -1.17 2.90", "C -1.29 -1.84 2.15", "H -2.33 -0.09 2.88", "H -3.41 -1.42 2.47", "H -2.46 -1.50 3.95", "H -1.37 -2.94 2.28", "H -0.36 -1.55 2.64", "H -2.23 -1.96 -1.05", "H -2.07 -3.33 0.04", "H -3.25 -2.05 0.37", "C 2.84 0.45 1.32", "N 1.41 0.29 1.49", "C 0.99 0.64 2.84", "H 3.42 -1.39 2.32", "H 3.60 0.05 3.32", "H 4.76 -0.27 2.03", "H 3.12 1.51 1.41", "H 3.10 0.15 0.30", "H 1.26 -0.13 3.58", "H -0.10 0.76 2.88", "H 1.44 1.58 3.18", "C 1.53 -3.34 1.19", "C 2.28 -1.62 -2.07", "H 0.61 -3.84 0.89", "H 1.28 -2.53 1.87", "H 2.15 -4.06 1.73", "H 3.17 -2.26 0.31", "H 2.66 -3.66 -0.61", "H 1.69 -1.07 -2.79", "H 2.66 -2.54 -2.55", "H 3.15 -1.01 -1.79", "C 0.20 3.48 1.09", "N -1.30 1.56 0.49", "C -2.71 1.28 0.28", "H 0.24 4.37 1.72", "H 0.39 3.80 0.06", "H 0.99 2.80 1.41", "H -1.91 3.54 0.76", "H -1.45 2.72 2.24", "H -3.19 2.06 -0.32", "H -3.27 1.20 1.23", "H -2.85 0.33 -0.25", "H 1.64 2.15 -0.59", "H 1.16 4.23 -1.77", "Hf -1.51 -1.04 -3.59", "Hf 0.24 1.73 -2.96", "H 3.43 2.06 -2.13", "O 1.96 1.11 -3.90", "O -1.39 -3.23 -3.02", "H -4.02 -0.57 -2.26", "H -1.84 3.21 -2.09", "H -2.11 -3.82 -2.71", "O 0.02 -1.83 -4.62", "O -3.64 -1.01 -3.02", "O -1.17 0.75 -4.48", "O 3.23 -1.05 -4.94", "O -1.78 2.35 -2.53", "O 0.75 3.86 -2.56", "H 1.60 0.87 -4.84", "O 1.52 -3.56 -5.47", "O 4.19 2.10 -2.72", "Hf 4.03 0.94 -4.36", "Hf 1.53 -1.60 -6.12", "O 5.57 -0.40 -4.11", "Hf 4.91 -2.12 -5.14", "O 4.02 -4.06 -5.48"]}, "run_times": ["the ground state of a slab in VASP, in PBEsol and then r²SCAN and then HSE06, with its answer to a field (259 atoms): 20,441 s on 16 vCPUs (AMD EPYC).", "a core hole of a slab in VASP, in PBEsol and then r²SCAN and then HSE06, 9 runs (259 atoms): 8,242 to 14,459 s each on 16 vCPUs (AMD EPYC, Intel Xeon)."]}